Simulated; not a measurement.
{"formula": "TiFeRhAl", "space_group": "F-43m", "property": "orbital make-up of the electronic states", "method": {"name": "r²SCAN, with Löwdin's projections of the states", "program": "our DFT code", "known_error": "In our tests on 61 crystals, our DFT code and VASP agreed within 0.05 eV on a centre and 1 point on a share nine times in ten, but another choice of orbitals often changes a share by 10 to 60% of itself, and typically moves a centre by 0.1 eV, or by 0.3 for an early metal's d and 0.7 for a metal's p."}, "notes": ["Our DFT code projects the states on free atoms' orbitals, made orthogonal by Löwdin's method, and our own script averages over energy, so counts and shares are approximate.", "A shell's centre is the mean energy of the middle 80% of its filled states, over all its element's atoms, and its marks are the means around their 10% and 90% points. Its count includes its share of the bonds, so a formally empty shell has one too.", "Energies are from the valence-band top, and states are counted down to −12 eV, or −17 for Ti 3d and Al 3p. A shell may have gaps between its marks, so its centre is a mean and needn't be a level. Weight in a distant band can pull a mark far out, and the centre too.", "The shares of the highest filled and the lowest empty state are means over any states that are degenerate with them. Those within 0.3 eV can differ, since a flatter band nearby can outweigh that state.", "The rest of the states lies in shells that aren't named, such as most elements' outer s, or in no orbital, as between the atoms. Most metals' empty p shells aren't projected on, so their neighbours' counts and shares take in part of that weight.", "The remaining notes are on the crystal's structure and ground state.", "In an intermetallic compound, boride, carbide or silicide of a transition metal, the gap in r²SCAN can be too wide as well as too narrow."], "structure": {"cell": {"a": 5.924}, "sites": [["Ti", "4a", 0, 0, 0], ["Fe", "4c", 0.25, 0.25, 0.25], ["Rh", "4d", 0.75, 0.75, 0.75], ["Al", "4b", 0.5, 0.5, 0.5]], "relaxed_in": "r²SCAN", "starting_structure": "a calculated one from the Open Quantum Materials Database"}, "values": {"filled_shells": {"Ti 3d": {"electrons_per_atom": 2.8, "centre_eV": -2.56, "lower_mark_eV": -5.2, "upper_mark_eV": -0.9}, "Fe 3d": {"electrons_per_atom": 7.0, "centre_eV": -1.5, "lower_mark_eV": -3.4, "upper_mark_eV": -0.8}, "Rh 4d": {"electrons_per_atom": 8.3, "centre_eV": -3.64, "lower_mark_eV": -5.1, "upper_mark_eV": -1.8}, "Al 3p": {"electrons_per_atom": 2.4, "centre_eV": -3.49, "lower_mark_eV": -5.8, "upper_mark_eV": -1.1}}, "shares_within_0.3_eV_of_the_valence_band_top_percent": {"Fe 3d": 38, "Ti 3d": 36, "Rh 4d": 14, "Al 3p": 3, "the rest": 10}, "shares_within_0.3_eV_of_the_conduction_band_bottom_percent": {"Fe 3d": 59, "Rh 4d": 23, "Ti 3d": 12, "Al 3p": 4, "the rest": 2}, "shares_of_the_highest_filled_state_percent": {"Ti 3d": 45, "Fe 3d": 30, "Rh 4d": 13, "the rest": 12}, "shares_of_the_lowest_empty_state_percent": {"Fe 3d": 71, "Rh 4d": 25, "Ti 3d": 3}}, "ground_state": {"method": "r²SCAN", "program": "our DFT code", "energy_above_hull_meV_per_atom": 0, "magnetic_order": "none"}, "run_times": {"this_property": ["Our DFT code, r²SCAN single point with density of states (4 atoms, 9×9×9 k-mesh, 16×16×16 k-mesh for the density of states): 10 s on 4 vCPUs (AMD EPYC)."]}}